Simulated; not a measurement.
{"formula": "VRh6Zn5", "space_group": "Cmmm", "property": "magnetic ground state among collinear orders", "method": {"name": "r²SCAN", "program": "dft", "known_error": "On metals of V to Ni other than oxides and halides in our tests, it told rightly whether a magnet has a net moment or is an antiferromagnet in 82 of 96, made strong magnets' net moments 14% too large on average, and gave moments to 13 of 22 that have no magnetic order. Its competing phases and elements may have used any of our builds. Put on one zero, their energies agreed within 0.13 meV per atom in nine of ten, but about one magnetic run in fifty ended in another state."}, "values": {"magnetic_order": "none", "kind_of_order_is_decided_in_this_method": true, "net_moment_μB_per_formula_unit": 0.0}, "structure": {"cell": {"a": 4.22, "b": 12.624, "c": 5.985}, "sites": [["V", "2a", 0, 0, 0], ["Rh", "4l", 0, 0.5, 0.2452], ["Rh", "8n", 0, 0.1633, 0.2477], ["Zn", "2d", 0, 0, 0.5], ["Zn", "4i", 0, 0.3315, 0], ["Zn", "4j", 0, 0.3327, 0.5]], "relaxed_in": "r²SCAN", "starting_structure": "a calculated one from the Alexandria database"}, "ground_state": {"method": "r²SCAN", "program": "dft", "energy_above_hull_meV_per_atom": 0}, "notes_on_the_results": {"notes": ["No lower state came from starting with parallel or opposed spins."]}}